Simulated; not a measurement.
{"material": "amorphous Si₀.₉Mg₀.₁O₁.₉ on GaSb", "family": "amorphous insulators on silicon, germanium and other cubic channels", "design": {"channel": "GaSb", "host": "Si", "guest": "Mg", "share": 0.1, "nitrogen": 0}, "what": "one periodic stack of amorphous Si₀.₉Mg₀.₁O₁.₉ and GaSb(001), with two interfaces", "formula": "Ga48Mg6O126Sb40Si54", "method": "A stack is periodic, with two abrupt interfaces on GaSb(001), and has no native oxide, interlayer, hydrogen or fixed charge. Both of the channel's faces end in Ga. The insulator has just enough extra anions to take the electrons of the faces' cut bonds. The insulator was melted and quenched between the faces by the learned potential PET-MAD, with every mass set to 25 u, under restraints that keep the channel whole, its back bonds free of anions, the anions apart and the film unpolarised. Then r²SCAN relaxed it for up to about eight steps at one k-point, with the channel's inner planes held, and lined up the two sides by the potentials at their atoms. The insulator's edges are medians over 6 cells of the glass alone, which PET-MAD quenched and r²SCAN relaxed. They are from PBE0 with 1/ε∞ of exact exchange, in one snapshot of PET-MAD's zero-point and 300 K vibrations. The channel's edges are HSE06's at r²SCAN's lattice, with the valence edge raised as spin–orbit coupling raises r²SCAN's. The code is our DFT code, but for the channel's lattice and spin–orbit shift and the glass's ε∞, which are VASP's.", "check_against_measurements": {"summary": "This method failed its check, against internal photoemission from one group on 12 channels and photoemission from seven groups on silicon. Between channels, a change in the insulator's conduction edge over the channel's valence edge was 0.68 eV off (root mean square), where 0.5 was allowed and predicting no change gives 0.70. A change of insulator was 0.69 eV off for electrons, against 0.64, and 0.87 for holes, against 0.92. Without silica, both were about twice as far off as predicting no change. Against internal photoemission, the conduction edges of insulators other than silica lay 0.5 eV too low on silicon, on average, and 0.5 eV too high on germanium. Barriers for holes were 0.7 eV too high on average, and Al₂O₃'s and HfO₂'s on silicon 0.9 to 2.3 eV too high. Nine of the alloy channels weren't compared, SiGe among them. The channel's gap, which the barrier for electrons subtracts, is unchecked, as are the density, the permittivity and the bonds.", "properties": {}}, "caveats": ["The potential feels no long-range field, and it sets where the ions near the interface end up, and so the interface's dipole. Melting eight pairs again in r²SCAN moved their mean barriers by up to 0.7 eV, and the standard errors leave that out.", "A stack has a gap if r²SCAN gives it over 0.3 eV at its one k-point. The others are averaged in, and the mean is unsound if they are the majority.", "By our own rule, a cell is partly crystallised if its cations' strongest Bragg peak is over half a perfect crystal's. Glassy ones have 0.15 to 0.4 of it, and some lie between.", "The hybrid's gaps of these glasses can miss those of real films by about 2 eV either way. Silica's is 9.9 eV against a measured 8.9 (Afanas'ev and Stesmans, 2000)."], "this_stack": {"electron_barrier_ev": 4.421, "hole_barrier_ev": 3.93, "r2scan_gap_at_one_k_point_ev": 0.068}, "mean_of_all_stacks": {"electron_barrier_ev": 3.523, "hole_barrier_ev": 4.829, "percent_with_a_gap": 90.0}, "partly_crystallised": false, "strongest_bragg_peak_of_the_cations": 0.15, "mean_atom_of_the_channel_faces": {"bonds_to_insulator_anions": 1.812, "bonds_to_insulator_cations": 0.125, "bonds_along_the_face": 0.125, "share_with_under_four_bonds": 0.062}, "largest_force_left_ev_angstrom": 0.098, "quench_ps": 13.8, "structure_from_learned_potential": {"lattice_angstrom": [[12.272, 0.0, 0.0], [0.0, 12.272, 0.0], [0.0, 0.0, 34.903]], "sites_fractional": [["Ga", 0.956, 0.9499, 0.4407], ["Ga", 0.2756, 0.2817, 0.4376], ["Ga", 0.0439, 0.5503, 0.4343], ["Ga", 0.2431, 0.7335, 0.4275], ["Ga", 0.5101, 0.0026, 0.4349], ["Ga", 0.7628, 0.2575, 0.4468], ["Ga", 0.4755, 0.4933, 0.439], ["Ga", 0.811, 0.8032, 0.4374], ["Sb", 0.1296, 0.3821, 0.3944], ["Sb", 0.3781, 0.1306, 0.3955], ["Sb", 0.123, 0.8822, 0.3943], ["Sb", 0.3718, 0.6112, 0.3865], ["Sb", 0.6329, 0.3831, 0.401], ["Sb", 0.878, 0.1247, 0.3997], ["Sb", 0.6351, 0.8718, 0.3949], ["Sb", 0.8846, 0.637, 0.3937], ["Ga", 0.9996, 0.2478, 0.3539], ["Ga", 0.2512, 0.0034, 0.3519], ["Ga", 0.0066, 0.7557, 0.3499], ["Ga", 0.2451, 0.4932, 0.3466], ["Ga", 0.5102, 0.2581, 0.3539], ["Ga", 0.7525, 0.0072, 0.3527], ["Ga", 0.5021, 0.7497, 0.3517], ["Ga", 0.7528, 0.5042, 0.3539], ["Sb", 0.125, 0.125, 0.3077], ["Sb", 0.375, 0.375, 0.3077], ["Sb", 0.125, 0.625, 0.3077], ["Sb", 0.375, 0.875, 0.3077], ["Sb", 0.625, 0.125, 0.3077], ["Sb", 0.875, 0.375, 0.3077], ["Sb", 0.625, 0.625, 0.3077], ["Sb", 0.875, 0.875, 0.3077], ["Ga", 0.0, 0.0, 0.2637], ["Ga", 0.25, 0.25, 0.2637], ["Ga", 0.0, 0.5, 0.2637], ["Ga", 0.25, 0.75, 0.2637], ["Ga", 0.5, 0.0, 0.2637], ["Ga", 0.75, 0.25, 0.2637], ["Ga", 0.5, 0.5, 0.2637], ["Ga", 0.75, 0.75, 0.2637], ["Sb", 0.125, 0.375, 0.2198], ["Sb", 0.375, 0.125, 0.2198], ["Sb", 0.125, 0.875, 0.2198], ["Sb", 0.375, 0.625, 0.2198], ["Sb", 0.625, 0.375, 0.2198], ["Sb", 0.875, 0.125, 0.2198], ["Sb", 0.625, 0.875, 0.2198], ["Sb", 0.875, 0.625, 0.2198], ["Ga", 0.0, 0.25, 0.1758], ["Ga", 0.25, 0.0, 0.1758], ["Ga", 0.0, 0.75, 0.1758], ["Ga", 0.25, 0.5, 0.1758], ["Ga", 0.5, 0.25, 0.1758], ["Ga", 0.75, 0.0, 0.1758], ["Ga", 0.5, 0.75, 0.1758], ["Ga", 0.75, 0.5, 0.1758], ["Sb", 0.125, 0.125, 0.1319], ["Sb", 0.375, 0.375, 0.1319], ["Sb", 0.125, 0.625, 0.1319], ["Sb", 0.375, 0.875, 0.1319], ["Sb", 0.625, 0.125, 0.1319], ["Sb", 0.875, 0.375, 0.1319], ["Sb", 0.625, 0.625, 0.1319], ["Sb", 0.875, 0.875, 0.1319], ["Ga", 0.0063, 0.9913, 0.0881], ["Ga", 0.2476, 0.2577, 0.0881], ["Ga", 0.9928, 0.512, 0.0851], ["Ga", 0.253, 0.7422, 0.0879], ["Ga", 0.5036, 0.9952, 0.0887], ["Ga", 0.7576, 0.243, 0.0866], ["Ga", 0.5123, 0.4905, 0.088], ["Ga", 0.7482, 0.7516, 0.0864], ["Sb", 0.1347, 0.3928, 0.0419], ["Sb", 0.3843, 0.1315, 0.0495], ["Sb", 0.1276, 0.8643, 0.0438], ["Sb", 0.3706, 0.598, 0.047], ["Sb", 0.6417, 0.3734, 0.0413], ["Sb", 0.8732, 0.1029, 0.0432], ["Sb", 0.6154, 0.8669, 0.0413], ["Sb", 0.8688, 0.6413, 0.0378], ["Ga", 0.0359, 0.2202, 0.0196], ["Ga", 0.2428, 0.017, 0.0113], ["Ga", 0.992, 0.7782, 0.9905], ["Ga", 0.292, 0.471, 0.9902], ["Ga", 0.5356, 0.2174, 0.0046], ["Ga", 0.7091, 0.0162, 0.9961], ["Ga", 0.4762, 0.7287, 0.0043], ["Ga", 0.8028, 0.4595, 0.9958], ["Si", 0.8872, 0.7202, 0.7274], ["O", 0.6268, 0.7471, 0.8277], ["O", 0.3584, 0.7757, 0.4574], ["O", 0.7339, 0.0096, 0.5032], ["O", 0.5172, 0.6368, 0.9648], ["O", 0.9467, 0.0484, 0.621], ["O", 0.037, 0.6606, 0.9604], ["O", 0.0999, 0.9538, 0.5558], ["Si", 0.7668, 0.5174, 0.9087], ["Si", 0.0506, 0.3425, 0.9045], ["Si", 0.4222, 0.7012, 0.4884], ["O", 0.5554, 0.7143, 0.5838], ["O", 0.6505, 0.7889, 0.9432], ["O", 0.852, 0.4016, 0.7164], ["O", 0.6082, 0.1123, 0.6711], ["O", 0.1444, 0.1362, 0.9937], ["O", 0.0434, 0.0748, 0.7587], ["O", 0.4786, 0.9274, 0.9395], ["O", 0.9995, 0.6669, 0.8287], ["O", 0.6513, 0.7733, 0.7513], ["O", 0.9105, 0.9783, 0.8941], ["O", 0.8041, 0.8152, 0.7044], ["Si", 0.7363, 0.252, 0.7706], ["Si", 0.1788, 0.8786, 0.8063], ["O", 0.9487, 0.091, 0.5449], ["O", 0.7521, 0.5155, 0.6627], ["O", 0.8782, 0.5821, 0.9174], ["O", 0.1407, 0.651, 0.4556], ["O", 0.9921, 0.6504, 0.7551], ["O", 0.523, 0.0187, 0.4851], ["O", 0.2849, 0.3527, 0.8049], ["Mg", 0.6006, 0.1348, 0.9143], ["O", 0.2537, 0.253, 0.4881], ["O", 0.4659, 0.4365, 0.7758], ["O", 0.3882, 0.3832, 0.4628], ["Si", 0.2037, 0.2754, 0.8336], ["O", 0.0892, 0.8179, 0.7816], ["O", 0.4937, 0.1952, 0.9535], ["O", 0.9616, 0.5066, 0.6587], ["Si", 0.8542, 0.5153, 0.6329], ["Si", 0.699, 0.0166, 0.796], ["O", 0.4675, 0.5365, 0.5579], ["Si", 0.8415, 0.2807, 0.6252], ["O", 0.1203, 0.6211, 0.6379], ["O", 0.8783, 0.6041, 0.5996], ["Si", 0.5504, 0.8063, 0.8585], ["O", 0.9694, 0.7044, 0.6878], ["Mg", 0.6348, 0.3869, 0.6245], ["O", 0.3623, 0.8097, 0.9866], ["Si", 0.0021, 0.9807, 0.5267], ["Si", 0.9806, 0.5523, 0.9454], ["Si", 0.3755, 0.7658, 0.8065], ["Si", 0.9002, 0.9756, 0.8471], ["O", 0.1248, 0.2125, 0.8048], ["O", 0.6445, 0.5208, 0.6004], ["Si", 0.7165, 0.1727, 0.6852], ["O", 0.1707, 0.7869, 0.5971], ["Si", 0.9732, 0.765, 0.8001], ["Si", 0.7743, 0.929, 0.5377], ["O", 0.6864, 0.8334, 0.5424], ["O", 0.5816, 0.9706, 0.8026], ["O", 0.42, 0.3084, 0.898], ["O", 0.1772, 0.561, 0.7836], ["O", 0.0546, 0.0868, 0.6849], ["O", 0.9241, 0.3148, 0.9005], ["O", 0.8696, 0.6701, 0.528], ["Si", 0.4082, 0.3182, 0.7861], ["O", 0.3212, 0.6637, 0.8264], ["Si", 0.1562, 0.1571, 0.947], ["O", 0.4582, 0.981, 0.6423], ["O", 0.8988, 0.8924, 0.5271], ["O", 0.7217, 0.2221, 0.9014], ["O", 0.4406, 0.2699, 0.5288], ["O", 0.8214, 0.2017, 0.5893], ["Si", 0.0702, 0.092, 0.8034], ["O", 0.9466, 0.4604, 0.9763], ["O", 0.8671, 0.2734, 0.773], ["O", 0.5006, 0.6097, 0.4694], ["O", 0.3262, 0.6265, 0.511], ["O", 0.7325, 0.2743, 0.6534], ["Si", 0.8764, 0.0836, 0.5836], ["O", 0.6586, 0.6046, 0.5308], ["O", 0.8041, 0.6122, 0.7276], ["Si", 0.5994, 0.4603, 0.7674], ["O", 0.4014, 0.2518, 0.7469], ["O", 0.23, 0.8152, 0.5261], ["O", 0.9492, 0.2448, 0.6479], ["O", 0.1654, 0.6684, 0.8954], ["O", 0.0635, 0.6295, 0.5598], ["Si", 0.0961, 0.146, 0.7242], ["O", 0.6752, 0.0058, 0.9431], ["Si", 0.2013, 0.5437, 0.9044], ["Mg", 0.1513, 0.6452, 0.8327], ["O", 0.2795, 0.1871, 0.9348], ["Si", 0.9442, 0.3446, 0.7443], ["Si", 0.8893, 0.4403, 0.4944], ["O", 0.6063, 0.1483, 0.5397], ["O", 0.2366, 0.4982, 0.8642], ["O", 0.4365, 0.8475, 0.8387], ["Mg", 0.3047, 0.5146, 0.8118], ["Si", 0.0769, 0.551, 0.7547], ["Si", 0.5095, 0.2104, 0.564], ["O", 0.4849, 0.1111, 0.8721], ["Si", 0.0049, 0.9549, 0.9254], ["O", 0.2966, 0.428, 0.5327], ["O", 0.0135, 0.4371, 0.7653], ["O", 0.0348, 0.9926, 0.4822], ["O", 0.3698, 0.3519, 0.9747], ["Si", 0.5821, 0.6805, 0.9287], ["O", 0.0804, 0.0671, 0.9266], ["O", 0.4312, 0.1174, 0.5828], ["Si", 0.2065, 0.8782, 0.5649], ["O", 0.6233, 0.5769, 0.786], ["Si", 0.7655, 0.5014, 0.7093], ["O", 0.9547, 0.9073, 0.9653], ["O", 0.2603, 0.5916, 0.5805], ["O", 0.2284, 0.1427, 0.7252], ["Si", 0.424, 0.9926, 0.5972], ["O", 0.6518, 0.1713, 0.4636], ["Si", 0.3538, 0.1239, 0.7424], ["O", 0.3596, 0.0765, 0.7841], ["Si", 0.4198, 0.2204, 0.8626], ["Si", 0.3416, 0.544, 0.5482], ["Mg", 0.4496, 0.0145, 0.8228], ["O", 0.2626, 0.5292, 0.9437], ["O", 0.7005, 0.2262, 0.7265], ["O", 0.9674, 0.0831, 0.8314], ["O", 0.0703, 0.4798, 0.9148], ["O", 0.0947, 0.2757, 0.941], ["O", 0.7779, 0.9861, 0.832], ["O", 0.6019, 0.9174, 0.6984], ["O", 0.1152, 0.5467, 0.7091], ["O", 0.3028, 0.8304, 0.9126], ["O", 0.4663, 0.721, 0.7772], ["O", 0.8373, 0.4019, 0.6094], ["O", 0.0884, 0.861, 0.9124], ["O", 0.7341, 0.7329, 0.4737], ["O", 0.4904, 0.7789, 0.5164], ["O", 0.8752, 0.7887, 0.7692], ["O", 0.7807, 0.9949, 0.5777], ["O", 0.6407, 0.4683, 0.7228], ["Si", 0.5594, 0.8144, 0.5541], ["Si", 0.3549, 0.8887, 0.9502], ["Si", 0.5964, 0.7066, 0.7846], ["O", 0.7671, 0.4304, 0.8738], ["Si", 0.3861, 0.265, 0.9408], ["O", 0.9532, 0.8667, 0.8319], ["O", 0.4299, 0.0615, 0.7107], ["Si", 0.6281, 0.0902, 0.4995], ["O", 0.7607, 0.4151, 0.9414], ["O", 0.0336, 0.2642, 0.7239], ["Si", 0.9477, 0.1154, 0.6609], ["O", 0.6638, 0.592, 0.9109], ["O", 0.4708, 0.2713, 0.8233], ["O", 0.0038, 0.4663, 0.4737], ["O", 0.277, 0.9889, 0.9616], ["O", 0.2949, 0.8522, 0.7861], ["O", 0.6094, 0.9051, 0.8813], ["O", 0.7952, 0.527, 0.48], ["Si", 0.188, 0.799, 0.8938], ["Si", 0.7919, 0.3257, 0.9027], ["O", 0.12, 0.3216, 0.8663], ["O", 0.6675, 0.359, 0.7846], ["O", 0.5121, 0.9236, 0.5723], ["O", 0.3033, 0.9479, 0.5856], ["O", 0.553, 0.2931, 0.5943], ["O", 0.9174, 0.4686, 0.5397], ["O", 0.7399, 0.9753, 0.7535], ["Mg", 0.1686, 0.6828, 0.5103], ["Si", 0.0429, 0.6011, 0.6754], ["Si", 0.7032, 0.8725, 0.7264], ["Si", 0.5858, 0.5909, 0.5699], ["Si", 0.3466, 0.3312, 0.5064], ["Si", 0.7588, 0.6374, 0.5036], ["O", 0.7027, 0.1505, 0.796], ["O", 0.5123, 0.7204, 0.8919], ["O", 0.6684, 0.1551, 0.0014], ["O", 0.162, 0.0049, 0.8159], ["O", 0.1877, 0.8184, 0.8482], ["Si", 0.932, 0.5907, 0.5576], ["O", 0.8443, 0.3208, 0.4839], ["Si", 0.523, 0.0135, 0.6818], ["O", 0.2906, 0.197, 0.8543], ["Si", 0.6045, 0.9046, 0.9277], ["Si", 0.1538, 0.6583, 0.5962], ["O", 0.8287, 0.1021, 0.6817]]}, "structure_after_r2scan": {"lattice_angstrom": [[12.272, 0.0, 0.0], [0.0, 12.272, 0.0], [0.0, 0.0, 34.903]], "sites_fractional": [["Ga", 0.9454, 0.9405, 0.4454], ["Ga", 0.2677, 0.2783, 0.438], ["Ga", 0.033, 0.5385, 0.4362], ["Ga", 0.2319, 0.725, 0.4312], ["Ga", 0.5236, 0.0279, 0.4357], ["Ga", 0.7494, 0.246, 0.4474], ["Ga", 0.466, 0.4895, 0.4418], ["Ga", 0.7968, 0.797, 0.4402], ["Sb", 0.1262, 0.3812, 0.3947], ["Sb", 0.3758, 0.1336, 0.396], ["Sb", 0.1183, 0.8798, 0.3967], ["Sb", 0.3707, 0.6129, 0.3877], ["Sb", 0.6261, 0.3814, 0.4018], ["Sb", 0.8771, 0.1211, 0.4005], ["Sb", 0.6323, 0.8782, 0.3966], ["Sb", 0.8795, 0.636, 0.3956], ["Ga", 0.9971, 0.2463, 0.3544], ["Ga", 0.2492, 0.0002, 0.3535], ["Ga", 0.0037, 0.7533, 0.3512], ["Ga", 0.2446, 0.4931, 0.3477], ["Ga", 0.5069, 0.2574, 0.3537], ["Ga", 0.7527, 0.0053, 0.3528], ["Ga", 0.5031, 0.7528, 0.3531], ["Ga", 0.7516, 0.5031, 0.355], ["Sb", 0.125, 0.125, 0.3077], ["Sb", 0.375, 0.375, 0.3077], ["Sb", 0.125, 0.625, 0.3077], ["Sb", 0.375, 0.875, 0.3077], ["Sb", 0.625, 0.125, 0.3077], ["Sb", 0.875, 0.375, 0.3077], ["Sb", 0.625, 0.625, 0.3077], ["Sb", 0.875, 0.875, 0.3077], ["Ga", 0.0, 0.0, 0.2637], ["Ga", 0.25, 0.25, 0.2637], ["Ga", 0.0, 0.5, 0.2637], ["Ga", 0.25, 0.75, 0.2637], ["Ga", 0.5, 0.0, 0.2637], ["Ga", 0.75, 0.25, 0.2637], ["Ga", 0.5, 0.5, 0.2637], ["Ga", 0.75, 0.75, 0.2637], ["Sb", 0.125, 0.375, 0.2198], ["Sb", 0.375, 0.125, 0.2198], ["Sb", 0.125, 0.875, 0.2198], ["Sb", 0.375, 0.625, 0.2198], ["Sb", 0.625, 0.375, 0.2198], ["Sb", 0.875, 0.125, 0.2198], ["Sb", 0.625, 0.875, 0.2198], ["Sb", 0.875, 0.625, 0.2198], ["Ga", 0.0, 0.25, 0.1758], ["Ga", 0.25, 0.0, 0.1758], ["Ga", 0.0, 0.75, 0.1758], ["Ga", 0.25, 0.5, 0.1758], ["Ga", 0.5, 0.25, 0.1758], ["Ga", 0.75, 0.0, 0.1758], ["Ga", 0.5, 0.75, 0.1758], ["Ga", 0.75, 0.5, 0.1758], ["Sb", 0.125, 0.125, 0.1319], ["Sb", 0.375, 0.375, 0.1319], ["Sb", 0.125, 0.625, 0.1319], ["Sb", 0.375, 0.875, 0.1319], ["Sb", 0.625, 0.125, 0.1319], ["Sb", 0.875, 0.375, 0.1319], ["Sb", 0.625, 0.625, 0.1319], ["Sb", 0.875, 0.875, 0.1319], ["Ga", 0.0031, 0.9939, 0.0879], ["Ga", 0.2448, 0.2589, 0.0888], ["Ga", 0.9926, 0.5116, 0.0856], ["Ga", 0.253, 0.7421, 0.0883], ["Ga", 0.5018, 0.9971, 0.0885], ["Ga", 0.7544, 0.2444, 0.0855], ["Ga", 0.5119, 0.4914, 0.0883], ["Ga", 0.746, 0.7529, 0.0875], ["Sb", 0.131, 0.3912, 0.0419], ["Sb", 0.3765, 0.132, 0.0497], ["Sb", 0.1242, 0.8635, 0.0452], ["Sb", 0.3676, 0.596, 0.0479], ["Sb", 0.6407, 0.378, 0.0401], ["Sb", 0.8699, 0.1043, 0.0415], ["Sb", 0.6138, 0.8647, 0.0424], ["Sb", 0.8702, 0.6454, 0.0391], ["Ga", 0.0327, 0.2192, 0.0187], ["Ga", 0.2365, 0.0153, 0.0126], ["Ga", 0.995, 0.7763, 0.9918], ["Ga", 0.2864, 0.4698, 0.9923], ["Ga", 0.5269, 0.2213, 0.0067], ["Ga", 0.702, 0.017, 0.998], ["Ga", 0.4812, 0.7232, 0.0066], ["Ga", 0.8013, 0.4715, 0.9972], ["Si", 0.8571, 0.732, 0.7222], ["O", 0.6208, 0.7456, 0.831], ["O", 0.3453, 0.7627, 0.4619], ["O", 0.7224, 0.9966, 0.506], ["O", 0.5356, 0.6317, 0.9686], ["O", 0.9231, 0.0378, 0.6243], ["O", 0.0486, 0.6533, 0.9662], ["O", 0.0857, 0.9503, 0.5606], ["Si", 0.7777, 0.5351, 0.9098], ["Si", 0.0457, 0.3425, 0.9047], ["Si", 0.4094, 0.6906, 0.4929], ["O", 0.5486, 0.7006, 0.5881], ["O", 0.6393, 0.8061, 0.9492], ["O", 0.839, 0.4052, 0.7205], ["O", 0.5887, 0.1088, 0.6747], ["O", 0.1369, 0.1314, 0.9932], ["O", 0.0207, 0.0718, 0.7607], ["O", 0.4657, 0.9376, 0.9395], ["O", 0.9792, 0.6782, 0.8337], ["O", 0.6409, 0.7712, 0.7547], ["O", 0.9083, 0.9556, 0.8924], ["O", 0.7718, 0.8193, 0.7015], ["Si", 0.7199, 0.2482, 0.7732], ["Si", 0.1715, 0.8774, 0.8087], ["O", 0.931, 0.084, 0.549], ["O", 0.7412, 0.5174, 0.6652], ["O", 0.8953, 0.5857, 0.9193], ["O", 0.1298, 0.6393, 0.4578], ["O", 0.9801, 0.6373, 0.7665], ["O", 0.511, 0.0064, 0.4867], ["O", 0.269, 0.3529, 0.8047], ["Mg", 0.5894, 0.1456, 0.9122], ["O", 0.2385, 0.2507, 0.4882], ["O", 0.4539, 0.4364, 0.7771], ["O", 0.3771, 0.3798, 0.4646], ["Si", 0.188, 0.2773, 0.8331], ["O", 0.0982, 0.7948, 0.7844], ["O", 0.4906, 0.1974, 0.9555], ["O", 0.9479, 0.5065, 0.6623], ["Si", 0.8418, 0.5099, 0.6351], ["Si", 0.6852, 0.0124, 0.7979], ["O", 0.4555, 0.5264, 0.5615], ["Si", 0.8251, 0.2738, 0.6282], ["O", 0.1088, 0.6187, 0.6425], ["O", 0.8656, 0.5957, 0.601], ["Si", 0.5469, 0.8077, 0.862], ["O", 0.9565, 0.7053, 0.6915], ["Mg", 0.6105, 0.3695, 0.625], ["O", 0.3703, 0.8067, 0.988], ["Si", 0.9877, 0.9745, 0.5311], ["Si", 0.9904, 0.5485, 0.949], ["Si", 0.3675, 0.7655, 0.8112], ["Si", 0.8934, 0.9676, 0.8455], ["O", 0.1097, 0.2102, 0.8055], ["O", 0.6319, 0.5044, 0.6032], ["Si", 0.6977, 0.169, 0.6881], ["O", 0.1555, 0.7757, 0.5983], ["Si", 0.9678, 0.7549, 0.7954], ["Si", 0.7612, 0.9173, 0.5409], ["O", 0.6758, 0.82, 0.5457], ["O", 0.5694, 0.9642, 0.8064], ["O", 0.4115, 0.3033, 0.8995], ["O", 0.164, 0.5491, 0.7904], ["O", 0.0338, 0.0768, 0.6875], ["O", 0.9168, 0.3239, 0.905], ["O", 0.8603, 0.6584, 0.5291], ["Si", 0.3918, 0.3194, 0.7862], ["O", 0.3046, 0.6657, 0.8294], ["Si", 0.1513, 0.1459, 0.9462], ["O", 0.4371, 0.9812, 0.6435], ["O", 0.8874, 0.8832, 0.5325], ["O", 0.7096, 0.2411, 0.9051], ["O", 0.4265, 0.2602, 0.5283], ["O", 0.8003, 0.1937, 0.5932], ["Si", 0.054, 0.0905, 0.8046], ["O", 0.9464, 0.4587, 0.9791], ["O", 0.8505, 0.2691, 0.7755], ["O", 0.4887, 0.5981, 0.4753], ["O", 0.3119, 0.6192, 0.5163], ["O", 0.715, 0.2707, 0.6564], ["Si", 0.8551, 0.0755, 0.5866], ["O", 0.6501, 0.5928, 0.5342], ["O", 0.7906, 0.6173, 0.7289], ["Si", 0.5874, 0.4588, 0.7699], ["O", 0.3823, 0.2539, 0.7468], ["O", 0.2046, 0.8079, 0.5267], ["O", 0.9308, 0.235, 0.6512], ["O", 0.1623, 0.6581, 0.8934], ["O", 0.0518, 0.6131, 0.5632], ["Si", 0.0748, 0.1406, 0.7258], ["O", 0.6605, 0.0212, 0.9453], ["Si", 0.2093, 0.5394, 0.9074], ["Mg", 0.1353, 0.6572, 0.8318], ["O", 0.2775, 0.1729, 0.9366], ["Si", 0.9284, 0.3399, 0.747], ["Si", 0.8734, 0.4277, 0.4958], ["O", 0.5962, 0.1439, 0.5396], ["O", 0.2589, 0.4798, 0.872], ["O", 0.4292, 0.8431, 0.844], ["Mg", 0.2961, 0.5126, 0.8179], ["Si", 0.0649, 0.5405, 0.7607], ["Si", 0.4927, 0.1981, 0.563], ["O", 0.4695, 0.1111, 0.8717], ["Si", 0.999, 0.9422, 0.9257], ["O", 0.2845, 0.4187, 0.5357], ["O", 0.004, 0.4247, 0.7693], ["O", 0.02, 0.9884, 0.4868], ["O", 0.3538, 0.3467, 0.9751], ["Si", 0.5897, 0.6905, 0.9327], ["O", 0.0734, 0.0554, 0.9265], ["O", 0.4155, 0.1014, 0.5794], ["Si", 0.1894, 0.8685, 0.5662], ["O", 0.6133, 0.5739, 0.7899], ["Si", 0.753, 0.5033, 0.7114], ["O", 0.9462, 0.9014, 0.9662], ["O", 0.2487, 0.5783, 0.5858], ["O", 0.2068, 0.1403, 0.7281], ["Si", 0.4094, 0.9811, 0.5975], ["O", 0.6398, 0.1462, 0.4614], ["Si", 0.3337, 0.1262, 0.7438], ["O", 0.3456, 0.0828, 0.7861], ["Si", 0.403, 0.2205, 0.8629], ["Si", 0.3291, 0.5337, 0.5522], ["Mg", 0.4342, 0.0112, 0.8233], ["O", 0.2626, 0.5453, 0.9486], ["O", 0.6824, 0.2241, 0.7293], ["O", 0.956, 0.0827, 0.8348], ["O", 0.0782, 0.4739, 0.9193], ["O", 0.0932, 0.2648, 0.9379], ["O", 0.7689, 0.9786, 0.8323], ["O", 0.5704, 0.9145, 0.7021], ["O", 0.0971, 0.5476, 0.7146], ["O", 0.2984, 0.8169, 0.9155], ["O", 0.4572, 0.7178, 0.7823], ["O", 0.8294, 0.3948, 0.6131], ["O", 0.0842, 0.8444, 0.9178], ["O", 0.7212, 0.723, 0.4762], ["O", 0.4763, 0.7673, 0.5216], ["O", 0.8799, 0.7968, 0.7621], ["O", 0.7597, 0.9872, 0.5803], ["O", 0.6297, 0.4702, 0.7258], ["Si", 0.5496, 0.8008, 0.5582], ["Si", 0.3494, 0.8833, 0.9517], ["Si", 0.5873, 0.7036, 0.7883], ["O", 0.7685, 0.4468, 0.8755], ["Si", 0.3782, 0.2592, 0.9421], ["O", 0.9508, 0.8719, 0.8231], ["O", 0.4062, 0.0616, 0.7119], ["Si", 0.6161, 0.0751, 0.5014], ["O", 0.7582, 0.4344, 0.9429], ["O", 0.0129, 0.2586, 0.7249], ["Si", 0.9268, 0.1058, 0.6637], ["O", 0.6883, 0.6251, 0.9131], ["O", 0.4529, 0.2736, 0.8239], ["O", 0.987, 0.4523, 0.4744], ["O", 0.2627, 0.9757, 0.9635], ["O", 0.2937, 0.8596, 0.7915], ["O", 0.6055, 0.9081, 0.884], ["O", 0.7804, 0.5157, 0.4819], ["Si", 0.1837, 0.7898, 0.8962], ["Si", 0.7851, 0.3416, 0.9049], ["O", 0.1029, 0.3315, 0.8638], ["O", 0.6529, 0.356, 0.7876], ["O", 0.5042, 0.9094, 0.5775], ["O", 0.2911, 0.9317, 0.5866], ["O", 0.5292, 0.2758, 0.596], ["O", 0.9027, 0.4558, 0.5413], ["O", 0.7192, 0.9737, 0.7543], ["Mg", 0.1533, 0.6708, 0.5123], ["Si", 0.0293, 0.5991, 0.6792], ["Si", 0.6753, 0.8735, 0.7276], ["Si", 0.5757, 0.5778, 0.5728], ["Si", 0.3324, 0.3257, 0.5072], ["Si", 0.7473, 0.6264, 0.5055], ["O", 0.6874, 0.1463, 0.799], ["O", 0.5134, 0.7223, 0.8966], ["O", 0.6461, 0.1406, 0.0158], ["O", 0.1474, 0.0032, 0.8151], ["O", 0.1776, 0.8254, 0.8521], ["Si", 0.9196, 0.5778, 0.559], ["O", 0.8236, 0.3082, 0.4866], ["Si", 0.4985, 0.0133, 0.6832], ["O", 0.2722, 0.2014, 0.8564], ["Si", 0.593, 0.917, 0.9301], ["Si", 0.141, 0.6469, 0.5993], ["O", 0.8083, 0.0962, 0.6854]]}, "definitions": "The barrier for holes is the channel's valence edge less the insulator's, and that for electrons is the insulator's conduction edge less the channel's. By our own rule, the glass's valence edge passes over one filled level for every 20 anions, which in oxides usually puts it 0.2 to 0.7 eV under the highest, and with nitrogen can put it further. Its conduction edge passes over up to as many empty levels that are spread over fewer than ten atoms.", "run_times": ["r²SCAN and HSE06 on the channel's crystal in our DFT code (8 atoms): 64 s on 16 vCPUs (AMD EPYC).", "melt, quench and vibrations of the glass with PET-MAD, 6 runs (116 atoms): 1,085 to 1,237 s each on 4 vCPUs (Intel Xeon).", "r²SCAN relaxation of the glass in our DFT code, 6 runs (116 atoms): 180 to 485 s each on 16 vCPUs (AMD EPYC, Intel Xeon).", "levels of the glass in our DFT code, once with HSE06 and twice with dielectric-dependent PBE0, 6 runs (116 atoms): 208 to 313 s each on 16 vCPUs (AMD EPYC).", "melt and quench of the insulator on the channel with PET-MAD, 10 runs (274 atoms): 1,250 to 1,542 s each on 16 vCPUs (AMD EPYC).", "r²SCAN relaxation of the stack in our DFT code, 10 runs (274 atoms): 437 to 1,394 s each on 16 vCPUs (Intel Xeon)."]}